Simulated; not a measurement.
{"series": "A free film of a compound in the phase monoclinic (P2₁/c) with (-111) faces, 5 layers of cations thick, in a 2×1 cell, at its crystal's own lattice, bare", "what_changes": "the compound", "about": "These values are gathered from the members' own records, and the series may have further members that aren't given here. A pair of members is compared in the methods that have both. The methods disagree on it if two put it in opposite orders, each by more than any stated margin, and it's otherwise too close to tell if one is within that margin. Signs are counted likewise. A percentage is null where the mean size is within the margin. Agreement between methods doesn't show that they're right.", "quantities": [{"quantity": "the mean surface energy of its two faces, in J/m²", "methods_and_checks": ["Single points, in VASP unless another code is named, on r²SCAN+rVV10 structures that the learned potential PET-MAD searched, at 0 K with static nuclei. One-shot HSE06 is HSE06's energy and levels on r²SCAN+rVV10's orbitals, without self-consistency. r²SCAN+rVV10's bare surface energies, as means over Wulff shapes, against 17 measured on oxides, nearly all by calorimetry on powders: 28% off on average (our mark is 25%), and 7 are too large in size; the changes between them are 79% off (mark 50%), and 37 of 49 go the right way. This missed our marks. The measurements disagree too: monoclinic ZrO2 has 3.45 J/m² by its heat of solution (Radha et al., 2009), and 1.93 by that of adsorbing water (Drazin and Castro, 2015). r²SCAN+rVV10's shifts of the outer atoms, against 18 from diffraction on TiO2, Al2O3, MgO and ZnO: 64% off on average (our mark is 40%), and 12 are too large in size; 16 of 18 have the right sign. This missed our marks. A search with twice the effort, from another seed, found a lower form, by over 0.02 J/m², in 0 of 40 bare films that keep their phase. The largest gain was 0.00 J/m², or 0% of their mean surface energy. The records give the forms so found, but a film with no such start may have missed as much."], "members": [{"member": "HfO2", "r²SCAN+rVV10": 1.505, "r²SCAN": 1.263, "PBEsol": 1.179, "LDA": 1.398, "one-shot HSE06": 1.131}, {"member": "ZrO2", "r²SCAN+rVV10": 1.363, "r²SCAN": 1.14, "PBEsol": 1.083, "LDA": 1.295, "one-shot HSE06": 1.043}, {"member": "Hf0.5Zr0.5O2", "r²SCAN+rVV10": 1.429, "r²SCAN": 1.197, "PBEsol": 1.128, "LDA": 1.343, "one-shot HSE06": 1.083}], "agreement": {"margin": 0.02, "all methods": {"on_each_member's_sign": {"agree": 3, "disagree": 0}, "on_each_pair's_order": {"agree": 3, "disagree": 0}}, "r²SCAN against r²SCAN+rVV10": {"on_each_member's_sign": {"agree": 3, "disagree": 0}, "on_each_pair's_order": {"agree": 3, "disagree": 0}, "mean_difference": -0.232, "mean_absolute_difference_as_percent_of_the_mean_size": 16.2, "mean_absolute_difference_in_changes_between_members_as_percent_of_their_mean_size": 13.4}, "PBEsol against r²SCAN+rVV10": {"on_each_member's_sign": {"agree": 3, "disagree": 0}, "on_each_pair's_order": {"agree": 3, "disagree": 0}, "mean_difference": -0.302, "mean_absolute_difference_as_percent_of_the_mean_size": 21.1, "mean_absolute_difference_in_changes_between_members_as_percent_of_their_mean_size": 32.4}, "LDA against r²SCAN+rVV10": {"on_each_member's_sign": {"agree": 3, "disagree": 0}, "on_each_pair's_order": {"agree": 3, "disagree": 0}, "mean_difference": -0.087, "mean_absolute_difference_as_percent_of_the_mean_size": 6.1, "mean_absolute_difference_in_changes_between_members_as_percent_of_their_mean_size": 27.5}, "one-shot HSE06 against r²SCAN+rVV10": {"on_each_member's_sign": {"agree": 3, "disagree": 0}, "on_each_pair's_order": {"agree": 3, "disagree": 0}, "mean_difference": -0.347, "mean_absolute_difference_as_percent_of_the_mean_size": 24.2, "mean_absolute_difference_in_changes_between_members_as_percent_of_their_mean_size": 38.0}}}, {"quantity": "the film's energy over the compound's usual crystal, in meV per cation", "methods_and_checks": ["Single points, in VASP unless another code is named, on r²SCAN+rVV10 structures that the learned potential PET-MAD searched, at 0 K with static nuclei. One-shot HSE06 is HSE06's energy and levels on r²SCAN+rVV10's orbitals, without self-consistency. r²SCAN+rVV10's bare surface energies, as means over Wulff shapes, against 17 measured on oxides, nearly all by calorimetry on powders: 28% off on average (our mark is 25%), and 7 are too large in size; the changes between them are 79% off (mark 50%), and 37 of 49 go the right way. This missed our marks. The measurements disagree too: monoclinic ZrO2 has 3.45 J/m² by its heat of solution (Radha et al., 2009), and 1.93 by that of adsorbing water (Drazin and Castro, 2015). r²SCAN+rVV10's shifts of the outer atoms, against 18 from diffraction on TiO2, Al2O3, MgO and ZnO: 64% off on average (our mark is 40%), and 12 are too large in size; 16 of 18 have the right sign. This missed our marks. A search with twice the effort, from another seed, found a lower form, by over 0.02 J/m², in 0 of 40 bare films that keep their phase. The largest gain was 0.00 J/m², or 0% of their mean surface energy. The records give the forms so found, but a film with no such start may have missed as much."], "members": [{"member": "HfO2", "r²SCAN+rVV10": 409.2, "r²SCAN": 343.4, "PBEsol": 320.6, "LDA": 380.0, "one-shot HSE06": 307.5}, {"member": "ZrO2", "r²SCAN+rVV10": 377.6, "r²SCAN": 315.9, "PBEsol": 300.0, "LDA": 358.9, "one-shot HSE06": 288.9}, {"member": "Hf0.5Zr0.5O2", "r²SCAN+rVV10": 392.3, "r²SCAN": 328.5, "PBEsol": 309.5, "LDA": 368.5, "one-shot HSE06": 297.3}], "agreement": {"margin": 3.0, "all methods": {"on_each_member's_sign": {"agree": 3, "disagree": 0}, "on_each_pair's_order": {"agree": 3, "disagree": 0}}, "r²SCAN against r²SCAN+rVV10": {"on_each_member's_sign": {"agree": 3, "disagree": 0}, "on_each_pair's_order": {"agree": 3, "disagree": 0}, "mean_difference": -63.8, "mean_absolute_difference_as_percent_of_the_mean_size": 16.2, "mean_absolute_difference_in_changes_between_members_as_percent_of_their_mean_size": 13.0}, "PBEsol against r²SCAN+rVV10": {"on_each_member's_sign": {"agree": 3, "disagree": 0}, "on_each_pair's_order": {"agree": 3, "disagree": 0}, "mean_difference": -83.0, "mean_absolute_difference_as_percent_of_the_mean_size": 21.1, "mean_absolute_difference_in_changes_between_members_as_percent_of_their_mean_size": 34.8}, "LDA against r²SCAN+rVV10": {"on_each_member's_sign": {"agree": 3, "disagree": 0}, "on_each_pair's_order": {"agree": 3, "disagree": 0}, "mean_difference": -23.9, "mean_absolute_difference_as_percent_of_the_mean_size": 6.1, "mean_absolute_difference_in_changes_between_members_as_percent_of_their_mean_size": 33.2}, "one-shot HSE06 against r²SCAN+rVV10": {"on_each_member's_sign": {"agree": 3, "disagree": 0}, "on_each_pair's_order": {"agree": 3, "disagree": 0}, "mean_difference": -95.1, "mean_absolute_difference_as_percent_of_the_mean_size": 24.2, "mean_absolute_difference_in_changes_between_members_as_percent_of_their_mean_size": 41.1}}}, {"quantity": "the film's gap, in eV", "methods_and_checks": ["Single points, in VASP unless another code is named, on r²SCAN+rVV10 structures that the learned potential PET-MAD searched, at 0 K with static nuclei. One-shot HSE06 is HSE06's energy and levels on r²SCAN+rVV10's orbitals, without self-consistency. The crystals' ionisation energies in HSE06, one-shot or self-consistent, against 9 from photoemission on oxides and GaN: 7% off on average (our mark is 10%), and 3 are too large in size; the changes between them are 71% off (mark 50%), and 24 of 27 go the right way. This missed our marks. A search with twice the effort, from another seed, found a lower form, by over 0.02 J/m², in 0 of 40 bare films that keep their phase. The largest gain was 0.00 J/m², or 0% of their mean surface energy. The records give the forms so found, but a film with no such start may have missed as much. One-shot gaps are wider than self-consistent ones by 10% in TiO2, 32% in CeO2, and within 5% of them in our other compounds that had both."], "members": [{"member": "HfO2", "r²SCAN+rVV10": 4.22, "one-shot HSE06": 5.44}, {"member": "ZrO2", "r²SCAN+rVV10": 3.92, "one-shot HSE06": 5.11}, {"member": "Hf0.5Zr0.5O2", "r²SCAN+rVV10": 3.98, "one-shot HSE06": 5.18}], "agreement": {"margin": 0.05, "one-shot HSE06 against r²SCAN+rVV10": {"on_each_member's_sign": {"agree": 3, "disagree": 0}, "on_each_pair's_order": {"agree": 3, "disagree": 0}, "mean_difference": 1.2, "mean_absolute_difference_as_percent_of_the_mean_size": 29.8, "mean_absolute_difference_in_changes_between_members_as_percent_of_their_mean_size": 10.0}}}, {"quantity": "the crystal's ionisation energy through the film's faces, as their mean, in eV", "methods_and_checks": ["Single points, in VASP unless another code is named, on r²SCAN+rVV10 structures that the learned potential PET-MAD searched, at 0 K with static nuclei. One-shot HSE06 is HSE06's energy and levels on r²SCAN+rVV10's orbitals, without self-consistency. The crystals' ionisation energies in HSE06, one-shot or self-consistent, against 9 from photoemission on oxides and GaN: 7% off on average (our mark is 10%), and 3 are too large in size; the changes between them are 71% off (mark 50%), and 24 of 27 go the right way. This missed our marks. A search with twice the effort, from another seed, found a lower form, by over 0.02 J/m², in 0 of 40 bare films that keep their phase. The largest gain was 0.00 J/m², or 0% of their mean surface energy. The records give the forms so found, but a film with no such start may have missed as much. One-shot gaps are wider than self-consistent ones by 10% in TiO2, 32% in CeO2, and within 5% of them in our other compounds that had both."], "members": [{"member": "HfO2", "r²SCAN+rVV10": 7.29, "one-shot HSE06": 8.02}, {"member": "ZrO2", "r²SCAN+rVV10": 7.16, "one-shot HSE06": 7.89}, {"member": "Hf0.5Zr0.5O2", "r²SCAN+rVV10": 7.21, "one-shot HSE06": 7.94}], "agreement": {"margin": 0.05, "one-shot HSE06 against r²SCAN+rVV10": {"on_each_member's_sign": {"agree": 3, "disagree": 0}, "on_each_pair's_order": {"agree": 2, "disagree": 0, "too_close_to_tell": 1}, "mean_difference": 0.73, "mean_absolute_difference_as_percent_of_the_mean_size": 10.1, "mean_absolute_difference_in_changes_between_members_as_percent_of_their_mean_size": 0.0}}}, {"quantity": "the mean surface stress, in N/m", "methods_and_checks": ["Single points, in VASP unless another code is named, on r²SCAN+rVV10 structures that the learned potential PET-MAD searched, at 0 K with static nuclei. One-shot HSE06 is HSE06's energy and levels on r²SCAN+rVV10's orbitals, without self-consistency. It hasn't been checked against measurements. A search with twice the effort, from another seed, found a lower form, by over 0.02 J/m², in 0 of 40 bare films that keep their phase. The largest gain was 0.00 J/m², or 0% of their mean surface energy. The records give the forms so found, but a film with no such start may have missed as much."], "members": [{"member": "HfO2", "r²SCAN+rVV10": 3.21}, {"member": "ZrO2", "r²SCAN+rVV10": 2.91}, {"member": "Hf0.5Zr0.5O2", "r²SCAN+rVV10": 3.03}]}]}